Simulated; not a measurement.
{"film": "amorphous Ga–Zn oxide (Ga:Zn = 1:2)", "defect": "one added H", "series": "Added H atoms in amorphous Ga–Zn oxide (Ga:Zn = 1:2), from site to site", "method": "Plane-wave PAW DFT in our DFT code, at the one k-point (¼, ¼, ¼) and at the film's own fixed lattice. r²SCAN found the structures, with the middle of a smooth cutoff at 330 eV in the searches and then at 540 eV. HSE06, DD-PBE0 and HISS are single points at those structures, at 510 eV. DD-PBE0 has 1/ε∞ = 0.302 of exact exchange, by the film's calculated ε∞, and HISS is a double range-separated hybrid. An even number of electrons was relaxed without spin, and then tested for a lower magnetic state in r²SCAN, but in the hybrids only at saddles with a narrow gap. \"HSE06, relaxed\" is no single point, but has each structure converged again in HSE06. At each charge DFT relaxed starting structures about the site, and for a full shell that stayed there a learned potential proposed more. The lowest form at the site was taken, which needn't be the lowest in the cell. Where hops were searched, it then settled, step by step, into any lower minimum that it reaches with its electrons kept, either over less than 0.2 eV or, if that minimum is no hop away, by a way no higher than its lowest hop. Values are for the settled form unless they say otherwise. H was searched throughout one sphere, of radius 3.5 Å about an O, so its forms lie at different places. At +1 it's a hydroxyl. At −1 it was searched as H⁻ on metal, and separately as a hydroxyl beside two electrons that metals trap within 4.2 Å of the H, and a level takes the lower of those in each method unless it says otherwise. That second search mostly began by drawing two metals together as the O between them made way. It had no learned potential, hops or settling, so how fast its form arises is unknown, and charge 0 wasn't started from it. A formation energy has the Fermi level at the conduction edge, counts O from ½O₂ and H from ½H₂ at rest, and has Kumagai and Oba's correction for a charge's images. A level (q/q′) is the Fermi level at which those charges tie. Levels are counted from the same method's conduction edge in the perfect cell, with its atoms at rest, so a negative one is in the gap and a positive one in the band. That edge is at Γ, from a 2×2×2 mesh. Electrons that spread over more than a quarter of the atoms are the band's, and give no value. Atoms' shares and charges, lengths and harmonic wavenumbers are r²SCAN's. A free energy adds the ideal gas and three modes for each atom that comes or goes, and no other change in the film's vibrations or edges. To see whether the glass itself had relaxed, each full shell's form was undone, with any missing O put back in the best of up to 25 holes. A form one hop away wasn't, and may include such a gain. It's the end of one of the lowest few hops, and others may end lower. In, Ga and Zn count as bonded to O within 2.65, 2.35 and 2.5 Å, and to H within 2.45, 2.2 and 2.25. A bond to O is broken or made if it passes that by 0.15 Å on both sides. Coordinates are in Å from the O, the vacant site, the H or the middle of two H.", "film's_making": "The film is modelled by 7 cubic, periodic and stoichiometric cells of 156 atoms, with no surface and no hydrogen of their own. A learned potential cooled each from a melt, at 30 K/ps from 1,900 to 700 K, at no pressure. Most compositions were cooled more slowly, but those like this one then tend to crystallise. 1 more of this film's cells was dropped for beginning to crystallise. r²SCAN relaxed the cells to zero pressure, though a cube keeps a shear stress of about 1 GPa, and aged them: it put a vacancy (neutral, and +2) or a proton at each O, or a hydride beside each metal atom, relaxed, undid that and relaxed again, and kept any form that was over 0.04 eV lower with no O–O or metal–metal bond. A wider search can still find lower ones. A sputtered or ALD film isn't made so, and its structure may differ.", "known_errors": "At 34 sites r²SCAN's search was repeated with twice the effort and another seed. Of their 60 forms, 49 kept their energy within 0.05 eV. Seven came out lower, by up to 0.4 eV (about 30% of r²SCAN's gap), and four higher, by up to 0.75. Forms in five compositions were relaxed again in cells eight times as large, in r²SCAN at the lower cutoff and with no new search. Some bare vacancies then gave their electrons to the band, and fell by 0.4 to 1.5 eV (30% of r²SCAN's gap or more), so the small cell can hold forms that a film wouldn't. They were all three neutral ones whose filled level lay within 0.3 eV of the conduction edge, three of 13 from there to 0.7, and seven of nine at +1 within 0.6, but none of 13 deeper forms. With electrons kept at the defect, 39 levels moved by 0.05 eV (root mean square; 4% of that gap), and 81 formation energies by 0.06, but 20 others, in which more than five atoms move over 0.5 Å, by 0.18 (15%). At the same structures, 16 r²SCAN levels differed in VASP by 0.04 eV, and 40 formation energies by 0.07 (root mean squares; 3 and 5% of the gap). From each method's conduction edge, 29 levels lay on average 0.57 eV higher in r²SCAN than in the RPA with G₀W₀'s edge, and 0.40 higher in HSE06 (19 and 14% of G₀W₀'s gap). DD-PBE0's and HISS's differed from the RPA's by 2 and 5% of it (root mean squares), though their gaps are 17% wider. Those tests were made before the hydroxyl was searched at −1. With about twice the starts its energy stayed within 0.05 eV at 17 of 24 sites, fell at six, by up to 0.3 eV (about 25% of r²SCAN's gap), and rose at one, by 0.4. A site then also starts from the whole cell's other minima, which lowered about one in eight, by a median of 0.3 eV and up to 1.2. Others may be missed by as much. In cells eight times as large, 20 forms with two electrons trapped beside one H were relaxed again too. Five of the nine whose filled level lay over r²SCAN's conduction edge or within 0.3 eV of it gave them to the band, but none of 11 deeper ones. With their electrons kept, their levels moved by 0.05 eV (root mean square; 3% of r²SCAN's gap). With the hydroxyl, 13 r²SCAN levels differed in VASP by 0.02 eV (2% of the gap), and 11 lay on average 0.57 eV over the RPA's, HSE06's 0.36 over, DD-PBE0's 0.04 under and HISS's 0.06 over (19, 12, 1 and 2% of G₀W₀'s gap). The correction for images puts its whole charge at the H, which by a model of two point charges lowers its level by about 0.02 eV.", "lab_check": "We found no measured thermodynamic level or formation energy of this defect in an amorphous film, so those and their trends with composition are unchecked. r²SCAN and HSE06 make H a shallow donor in crystalline ZnO, In₂O₃ and β-Ga₂O₃, as H or muonium is observed to be, while DD-PBE0 and HISS put its (+1/−1) level 0.3 eV under β-Ga₂O₃'s conduction edge. In dense amorphous InGaZnO₄ each method makes the lowest H⁺ stabler than the lowest H⁻ up to the conduction edge, in all eight cells, and in HSE06 no neutral atom was stable at any of 58 sites, as measured carriers and muons imply. A hydroxyl beside two trapped electrons, which was searched after that check, is stabler than the cell's lowest H⁺ at the edge in one of them in DD-PBE0 and HISS, and in none in r²SCAN or HSE06. With no bar set, H⁻'s filled level there (at the 50 or so sites where it stood out from the valence band) was on average 27% shallower in HSE06 than a measured state that grows with H but may be OH's, and 3 to 6% deeper in HISS and DD-PBE0. Five of hydrogen's harmonic wavenumbers in crystalline ZnO and In₂O₃ were 5.3% from measured ones in r²SCAN (root mean square, with the stretches' anharmonicity taken out), which just misses our bar of 5%. HSE06's gap of amorphous InGaZnO₄ is 21% under measured ones, and DD-PBE0's and HISS's are 8 to 9% over.", "cell": {"atoms": "Ga24 Zn48 O84", "side_Å": 12.61, "film's_density_g/cm³": 5.14}, "site": "cell 3, site 113, an O that was chosen at random, apart from its cell's others", "cell's_gap_eV": {"r²SCAN": 1.33, "HSE06": 2.56, "DD-PBE0": 3.78, "HISS": 3.45, "HSE06, relaxed": 2.59}, "calculated_static_permittivity_in_the_correction": 10.6, "charges": [{"charge": "+1", "starting_structures": "52, of which 18 went to another place or bonding", "hydrogen_is": "a hydroxyl", "hydrogen": [{"nearest_O_Å": 0.979, "next_O_Å": 1.89, "between_those_O_Å": 2.84, "nearest_O's_metals": "Zn at 2.04 Å (4 O), Zn at 2.05 Å (4 O), Zn at 2.12 Å (4 O)", "Bader_charge_e": 0.58}], "from_the_chosen_site_Å": 4.01, "film's_change": {"furthest_move": "Zn by 0.29 Å", "bonds_broken": "1 Zn–O"}, "atoms_within_3.5_Å_xyz": "H 0.00 0.00 0.00; O -0.44 0.70 0.53; O 0.35 -1.61 -0.92; Zn -2.22 -0.28 0.64; Zn 0.43 0.34 2.35; Ga -0.87 -0.89 -2.12; Zn -0.89 2.20 -0.89; Zn 1.95 -1.61 0.28; O -0.50 0.95 -2.44; O -2.41 -0.96 -1.12; O 1.30 -1.45 2.14; O -1.87 -1.33 2.21; O 1.87 1.69 2.12; Zn -0.36 -2.60 2.26", "H's_wavenumbers_cm⁻¹": [3449, 1094, 804], "formation_energy_eV": {"r²SCAN": -0.42, "HSE06": -0.17, "DD-PBE0": 0.33, "HISS": 0.18, "HSE06, relaxed": -0.15}, "of_which_the_images'_correction_in_r²SCAN_eV": 0.16, "to_add_for_a_free_energy_eV": {"for its H, against 0.05 bar of H₂": {"100 °C": 0.45, "250 °C": 0.57}}}, {"charge": "0", "searched_without": "any start from the hydroxyl beside trapped electrons, which with one electron may be a form too, and the lowest", "starting_structures": "2, of which 1 gave electrons to the conduction band", "hydrogen_is": "H on metal", "hydrogen": [{"nearest_O_Å": 2.278, "its_metals": "Zn at 1.74 Å (4 O), Zn at 1.83 Å (4 O), Zn at 1.87 Å (4 O)", "Bader_charge_e": -0.26}], "from_the_chosen_site_Å": 2.49, "film's_change": {"furthest_move": "O by 0.19 Å"}, "formation_energy_eV": {"r²SCAN": 1.87, "HSE06": 2.3, "DD-PBE0": 2.38, "HISS": 2.52}}, {"charge": "−1", "searched_as": "H⁻ on metal", "starting_structures": "45, of which 6 went to another place or bonding and 2 gave electrons to the conduction band", "hydrogen_is": "H on metal", "hydrogen": [{"nearest_O_Å": 2.471, "its_metals": "Zn at 1.63 Å (3 O), Zn at 1.73 Å (4 O), Zn at 1.97 Å (4 O)", "Bader_charge_e": -0.43}], "from_the_chosen_site_Å": 2.49, "film's_change": {"furthest_move": "O by 0.61 Å", "move_over_0.5_Å": "1 O", "bonds_made": "1 Zn–O"}, "atoms_within_3.5_Å_xyz": "H 0.00 0.00 0.00; Zn 0.29 -0.86 1.36; Zn -1.42 0.95 0.23; Zn 1.50 1.24 -0.27; O 1.25 0.56 -2.05; O 2.05 0.25 1.39; O -2.19 -1.00 0.68; O -0.14 2.59 -0.06; Zn -0.41 -0.01 -2.69; O -2.13 0.70 -1.57; O 0.30 -2.82 1.08; O 0.26 -0.72 3.26; Zn -1.72 -2.87 0.75; O -2.62 1.47 1.70; Zn -0.08 2.98 1.82", "H's_wavenumbers_cm⁻¹": [1540, 1198, 738], "highest_filled_Kohn–Sham_level_with_over_8%_on_H,_where_near_or_over_the_valence_edge_eV": {"r²SCAN": -0.87, "HSE06": -1.93, "DD-PBE0": -3.1, "HISS": -2.69, "HSE06, relaxed": -1.97}, "formation_energy_eV": {"r²SCAN": 0.99, "HSE06": 0.82, "DD-PBE0": 0.32, "HISS": 0.52, "HSE06, relaxed": 0.8}, "of_which_the_images'_correction_in_r²SCAN_eV": 0.14, "to_add_for_a_free_energy_eV": {"for its H, against 0.05 bar of H₂": {"100 °C": 0.33, "250 °C": 0.46}}}, {"charge": "−1", "searched_as": "a hydroxyl beside two trapped electrons", "starting_structures": "86, of which 14 gave electrons to the conduction band, 24 went to another place or bonding and 5 trapped their charge elsewhere in the film", "hydrogen_is": "a hydroxyl", "hydrogen": [{"nearest_O_Å": 1.005, "next_O_Å": 1.72, "between_those_O_Å": 2.71, "nearest_O's_metals": "Ga at 1.94 Å (4 O), Zn at 2.04 Å (4 O), Zn at 2.18 Å (2 O)", "Bader_charge_e": 0.63}], "trapped_electrons": {"of_the_highest_filled_level": "Zn with 2 O has 19% (and gains 0.62 e), Ga with 3 O has 13% (and gains 0.57 e)", "closest_of_those_metals": "Zn–Ga at 2.42 Å, against 5.23 in the perfect film"}, "from_the_chosen_site_Å": 3.18, "film's_change": {"furthest_move": "Zn by 2.04 Å", "move_over_0.5_Å": "1 Zn, 1 Ga and 1 O", "bonds_broken": "1 Ga–O and 3 Zn–O"}, "atoms_within_3.5_Å_xyz": "H 0.00 0.00 0.00; O 0.73 -0.43 0.54; O -1.01 0.89 -1.06; Ga 2.42 -0.21 -0.39; Zn 0.24 -2.55 0.49; Zn 1.16 0.41 2.36; Zn 0.54 2.18 -1.60; Ga -2.58 1.02 -0.11; O -1.27 -2.44 -0.59; O -0.48 1.64 2.58; O 2.52 1.60 -0.84; O 2.21 -1.08 -1.97; O -2.91 0.10 1.41; Zn -1.37 0.22 -2.93; O 0.61 3.29 0.33", "H's_wavenumbers_cm⁻¹": [2960, 1152, 1037], "trapped_electrons'_Kohn–Sham_level_eV": {"r²SCAN": -0.96, "HSE06": -1.78, "DD-PBE0": -2.88, "HISS": -2.42, "HSE06, relaxed": -1.77}, "formation_energy_eV": {"r²SCAN": 0.94, "HSE06": 0.69, "DD-PBE0": 0.24, "HISS": 0.46, "HSE06, relaxed": 0.67}, "of_which_the_images'_correction_in_r²SCAN_eV": 0.09, "to_add_for_a_free_energy_eV": {"for its H, against 0.05 bar of H₂": {"100 °C": 0.44}}, "relaxed_at_+1,_in_r²SCAN_at_the_lower_cutoff": {"over_the_form_given_at_+1_eV": 0.62, "film's_furthest_atom_from_its_first_place_Å": 1.54}}], "level_(+1/−1)_from_the_conduction_edge_eV": {"r²SCAN": 0.68, "HSE06": 0.43, "DD-PBE0": -0.04, "HISS": 0.14, "HSE06, relaxed": 0.41}, "that_level_with_each_form_at_−1_eV": {"searched as H⁻ on metal": {"r²SCAN": 0.71, "HSE06": 0.49, "DD-PBE0": 0.0, "HISS": 0.17, "HSE06, relaxed": 0.48}, "searched as a hydroxyl beside two trapped electrons": {"r²SCAN": 0.68, "HSE06": 0.43, "DD-PBE0": -0.04, "HISS": 0.14, "HSE06, relaxed": 0.41}}, "stable_charge_at_the_conduction_edge,_before_any_hop": {"r²SCAN": "+1", "HSE06": "+1", "DD-PBE0": "−1", "HISS": "+1", "HSE06, relaxed": "+1"}, "those_methods_agree_on_it": false, "notes": ["At charge +1, it settled outside the places or the bonding that were searched, and the values are for where it went.", "At charge 0, relaxing in HSE06 led to another structure, with a move of 0.5 Å, so that has no value."], "note_on_the_runs": "A run of rough relaxations has up to four, with the time of all and the steps of the longest.", "run_times": ["rough r²SCAN relaxations of a search, in our DFT code, 56 runs (156 to 157 atoms): 56 to 2,889 s each on 4 vCPUs (AMD EPYC, Intel Xeon).", "relaxations with a learned potential, and not DFT, 2 runs (157 atoms): 5 to 6 s each on one shared H100.", "r²SCAN relaxation and single point, in our DFT code, 5 runs (156 to 157 atoms): 135 to 1,222 s each on 8 vCPUs (AMD EPYC, Intel Xeon).", "single points in HSE06, DD-PBE0, HISS, with the search for lower states, in our DFT code, 5 runs (156 to 157 atoms): 37 to 180 s each on one H100.", "HSE06 relaxation and single point, in our DFT code, 5 runs (156 to 157 atoms): 21 to 73 s each on one H100.", "r²SCAN force constants by finite differences, in our DFT code, 3 runs (157 atoms): 195 to 971 s each on 8 vCPUs (AMD EPYC, Intel Xeon).", "the molecule H₂ in each method, in our DFT code (2 atoms): 42 s on one H200.", "single points in r²SCAN, HSE06, DD-PBE0, HISS, with the search for lower states, in our DFT code (156 atoms): 112 s on one H100.", "single points in HSE06, with the search for lower states, in our DFT code (156 atoms): 38 s on one H100."]}